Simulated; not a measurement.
{"material": "amorphous SiO₂/largely crystalline HfO₂ with an oxide layer of 75% Ce and 25% Ac", "family": "dipole layers between amorphous silica and largely crystalline hafnia", "design": {"dopant": "Ac", "codopant": "Ce", "share": 75}, "added_cations_1e14_per_cm2": {"Ac": 1.81, "Ce": 5.44}, "method": "Learned potentials made this structure. NEP89 quenched the two films, and PET-MAD relaxed them, and then, with every mass set to 25 u, melted the middle of the stack at 5000 K, held it at 3200 K for 4.5 ps, cooled it to 1400 K in 9 ps and then to 100 K, and relaxed it. r²SCAN at 500 eV (PAW, Γ point, dipole correction) then relaxed it for up to 12 steps, towards 0.12 eV/Å. Atoms tagged 0 stayed where the potentials put them, and those tagged 2 moved as one body. The undoped stacks' and crystalline oxides' values were calculated beforehand in the DFT code, with the same PAW files. A threshold shift is the vacuum step of a blank, which is the same stack with a layer of HfO₂, less this stack's.", "check_against_measurements": "This method missed its check: for six elements, differences between mean shifts were 0.32 V off, where 0.25 was allowed and predicting no change gives 0.44. That supports a large change's direction, and not its size. The other quantities are unchecked. No measured shift was compared for Ac. No measured shift was compared for Ce.", "limits": "There is no silicon channel, gate metal or fixed charge, and the layer was put at the interface by hand. The potentials have no explicit long-range electrostatics. PET-MAD's energies favour large dipoles more than r²SCAN's do, so it probably exaggerates differences between layers. The slab's free faces can set its gap. The melt's height is fixed by an assumed volume for each oxide, which the added thickness mostly repeats.", "note": "This is one small glass. Its step scatters from glass to glass by 0.6 to 1.2 V, depending on the layer, so only the mean of many is a prediction. A state's shares are as the DFT code divides it among the atoms, and another division would give other shares.", "zero_of_the_shifts": "The blank only adds HfO₂ to HfO₂, which should shift nothing, yet its vacuum step lies 0.26 ± 0.05 V from that of the stack with no layer, for an unknown cause. So the zero of these shifts is unsure by about that much, and those from the blank were mostly more negative than the measured ones.", "threshold_shift_of_all_cells_V": {"mean": -0.595, "standard_error": 0.069, "cells": 121, "mean_from_the_stack_with_no_layer": -0.328}, "r2SCAN": {"vacuum_step_hafnia_less_silica_eV": -0.682, "slab_gap_eV": 1.657, "highest_filled_state_shares": {"O": 0.95, "Si": 0.0, "Hf": 0.05, "Ce": 0.0, "Ac": 0.0}, "lowest_empty_state_shares": {"O": 0.04, "Si": 0.0, "Hf": 0.0, "Ce": 0.95, "Ac": 0.0}, "threshold_shift_V": -0.092, "largest_force_left_eV_per_angstrom": 0.376, "dopants": {"Ac": {"effective_coordination_number": 5.95, "oxygen_bond_angstrom": 2.546, "share_of_its_oxygens_on_Si": 0.38, "share_of_its_oxygens_on_Hf": 0.46}, "Ce": {"effective_coordination_number": 4.99, "oxygen_bond_angstrom": 2.235, "share_of_its_oxygens_on_Si": 0.42, "share_of_its_oxygens_on_Hf": 0.42}}, "Si_O_Si_bridges": 42, "oxygens_on_one_Si": 12, "O_O_bonds": 0}, "structure_from_the_learned_potentials": {"cell_angstrom": [10.5, 10.5, 30.0], "elements": "O O O O O O Si O O O O Si O Si O O O O O O Si Si O O O Si O O Si Si O O Si O O O Si Si O O O Si O Si O Si O O O O O Si Si Si O O Si Si O Si O Si O Si O O O Si O O O Si O O O Hf O O O Hf Hf Hf O O O Hf Hf O O O O O O O O O O O Hf O O Hf O Hf O Hf O O Hf Hf O O Hf O O Hf Hf Hf O O O O O Hf Hf Hf O O O O O O Hf O O O Hf Hf O O Hf Hf O O O Ce O O Ce Ac O O Ce O O O Ce Ac O O Ce Ce O O O O O", "tags": "10001101011011010100010001101011110100110100101110011000110110110010001012112222121121221212222111111221211221212112211222212111121221121112221211111111111111111111111", "positions_angstrom": [[0.492, 7.864, 13.38], [0.661, 9.747, 8.386], [6.392, 0.08, 6.121], [7.056, 6.276, 8.011], [8.214, 3.76, 11.798], [6.666, 4.188, 9.789], [3.548, 4.322, 8.633], [3.179, 9.838, 13.512], [1.014, 5.761, 5.763], [2.63, 8.084, 9.812], [5.908, 8.045, 13.547], [2.032, 4.522, 6.062], [4.572, 6.984, 11.515], [7.585, 8.999, 9.825], [0.21, 8.219, 6.268], [8.504, 2.227, 9.725], [8.786, 9.761, 7.111], [3.469, 5.498, 9.736], [6.623, 9.384, 8.536], [3.448, 2.837, 9.28], [7.683, 5.137, 8.942], [6.061, 7.33, 12.113], [4.848, 4.446, 7.664], [6.923, 8.059, 6.186], [3.56, 4.6, 5.41], [9.738, 6.943, 9.484], [5.845, 3.202, 15.552], [0.083, 6.417, 8.175], [1.943, 9.578, 9.562], [8.781, 2.547, 8.136], [6.756, 8.092, 10.87], [2.044, 6.318, 11.819], [5.246, 1.758, 12.482], [9.122, 9.606, 13.798], [0.452, 0.403, 6.008], [1.36, 1.268, 12.938], [10.4, 6.648, 6.565], [6.131, 1.59, 6.689], [9.97, 5.526, 12.575], [7.151, 6.102, 12.531], [1.228, 3.154, 5.613], [0.519, 6.741, 12.211], [7.602, 1.926, 7.248], [0.953, 1.858, 6.574], [0.034, 7.427, 10.8], [5.069, 4.354, 6.057], [8.751, 5.76, 9.982], [8.312, 10.151, 10.679], [6.313, 1.942, 11.244], [2.431, 1.623, 7.184], [10.278, 2.245, 7.628], [2.57, 0.324, 12.4], [7.376, 2.996, 10.669], [3.51, 1.493, 8.376], [5.62, 2.829, 5.737], [5.017, 1.381, 7.842], [8.382, 5.011, 12.8], [4.673, 3.795, 14.504], [8.871, 6.285, 6.078], [3.183, 6.766, 10.709], [1.598, 10.098, 11.118], [7.275, 6.494, 6.419], [4.972, 3.296, 12.99], [9.89, 8.372, 14.51], [2.263, 4.556, 7.674], [8.531, 4.134, 8.004], [8.782, 8.158, 9.094], [10.399, 9.663, 6.941], [6.222, 5.468, 5.665], [3.064, 0.186, 9.185], [6.993, 8.069, 16.226], [7.186, 9.444, 7.0], [5.654, 4.095, 18.787], [3.964, 10.27, 24.577], [8.868, 9.219, 18.298], [9.183, 8.234, 20.491], [9.2, 2.624, 22.576], [7.46, 7.83, 24.532], [7.466, 10.273, 24.58], [5.711, 3.871, 24.16], [5.734, 2.779, 20.449], [7.463, 1.213, 23.055], [4.025, 3.899, 20.733], [7.397, 1.393, 20.849], [3.961, 2.578, 24.527], [8.961, 7.519, 17.065], [3.966, 6.458, 23.054], [9.213, 0.094, 22.766], [2.348, 6.795, 18.867], [3.96, 5.021, 24.585], [3.891, 8.045, 15.85], [2.206, 2.617, 22.575], [0.466, 5.017, 24.59], [9.208, 7.871, 22.574], [5.715, 0.095, 22.763], [7.41, 3.923, 20.626], [9.182, 1.837, 13.293], [1.823, 4.349, 19.619], [2.339, 2.642, 20.46], [7.396, 6.694, 20.928], [9.486, 4.251, 19.273], [5.716, 9.123, 24.152], [5.709, 2.621, 22.572], [3.926, 5.381, 19.341], [7.461, 5.022, 24.589], [9.096, 2.635, 20.413], [5.639, 6.596, 19.037], [0.456, 2.575, 24.53], [9.21, 3.872, 24.164], [5.699, 8.072, 20.427], [5.715, 5.342, 22.77], [2.69, 1.773, 18.638], [7.463, 6.461, 23.06], [3.93, 6.712, 20.951], [3.98, 1.338, 20.879], [2.217, 9.12, 24.152], [0.467, 6.455, 23.057], [7.363, 0.143, 18.896], [0.466, 6.721, 20.879], [2.222, 7.867, 22.568], [7.456, 2.579, 24.533], [3.97, 7.828, 24.525], [9.214, 5.345, 22.777], [2.172, 8.208, 20.35], [3.963, 1.209, 23.052], [0.415, 5.671, 19.119], [9.047, 6.813, 19.063], [7.474, 9.28, 20.537], [0.482, 1.844, 20.855], [0.471, 7.826, 24.524], [4.196, 0.516, 16.796], [2.214, 5.339, 22.767], [9.214, 9.124, 24.157], [2.339, 9.514, 18.679], [8.984, 7.096, 14.93], [0.464, 10.266, 24.583], [7.367, 5.415, 19.21], [4.001, 0.046, 19.07], [5.668, 1.488, 18.854], [2.211, 0.091, 22.764], [0.462, 1.207, 23.057], [2.212, 3.871, 24.16], [0.373, 9.248, 20.335], [5.716, 7.87, 22.568], [3.852, 1.178, 11.841], [4.843, 9.6, 15.006], [7.746, 5.755, 17.174], [10.425, 8.842, 15.988], [6.72, 6.327, 15.231], [0.368, 0.185, 17.798], [4.709, 5.395, 14.702], [3.312, 3.061, 15.065], [4.354, 2.624, 17.145], [9.047, 1.37, 18.88], [7.368, 0.692, 16.75], [5.675, 9.4, 18.785], [9.745, 0.286, 12.138], [0.793, 3.207, 14.364], [1.559, 5.393, 14.877], [3.441, 4.769, 17.411], [2.45, 6.427, 16.269], [7.948, 1.851, 15.236], [3.947, 9.205, 20.65], [8.203, 4.48, 14.308], [0.262, 6.375, 17.239], [10.05, 1.949, 15.954], [5.853, 0.876, 13.708]]}, "structure_after_r2SCAN": {"cell_angstrom": [10.5, 10.5, 30.0], "elements": "O O O O O O Si O O O O Si O Si O O O O O O Si Si O O O Si O O Si Si O O Si O O O Si Si O O O Si O Si O Si O O O O O Si Si Si O O Si Si O Si O Si O Si O O O Si O O O Si O O O Hf O O O Hf Hf Hf O O O Hf Hf O O O O O O O O O O O Hf O O Hf O Hf O Hf O O Hf Hf O O Hf O O Hf Hf Hf O O O O O Hf Hf Hf O O O O O O Hf O O O Hf Hf O O Hf Hf O O O Ce O O Ce Ac O O Ce O O O Ce Ac O O Ce Ce O O O O O", "tags": "10001101011011010100010001101011110100110100101110011000110110110010001012112222121121221212222111111221211221212112211222212111121221121112221211111111111111111111111", "positions_angstrom": [[0.45, 7.839, 13.396], [0.661, 9.747, 8.386], [6.392, 0.08, 6.121], [7.056, 6.276, 8.011], [8.014, 3.847, 11.79], [6.615, 4.187, 9.71], [3.548, 4.322, 8.633], [3.026, 9.96, 13.531], [1.014, 5.761, 5.763], [2.58, 8.067, 9.711], [5.748, 8.235, 13.368], [2.032, 4.522, 6.062], [4.559, 7.11, 11.324], [7.62, 9.005, 9.762], [0.21, 8.219, 6.268], [8.543, 2.306, 9.754], [8.786, 9.761, 7.111], [3.44, 5.485, 9.729], [6.623, 9.384, 8.536], [3.448, 2.837, 9.28], [7.683, 5.137, 8.942], [6.0, 7.417, 12.013], [4.848, 4.446, 7.664], [6.923, 8.059, 6.186], [3.56, 4.6, 5.41], [9.733, 6.933, 9.477], [5.524, 3.618, 15.146], [0.083, 6.417, 8.175], [1.938, 9.571, 9.527], [8.781, 2.547, 8.136], [6.861, 8.138, 10.869], [2.019, 6.352, 11.77], [5.134, 1.788, 12.246], [9.062, 9.569, 13.066], [0.452, 0.403, 6.008], [1.274, 1.394, 12.714], [10.4, 6.648, 6.565], [6.131, 1.59, 6.689], [9.846, 5.577, 12.47], [6.954, 6.125, 12.519], [1.228, 3.154, 5.613], [0.491, 6.746, 12.192], [7.602, 1.926, 7.248], [0.953, 1.858, 6.574], [0.016, 7.447, 10.783], [5.069, 4.354, 6.057], [8.741, 5.756, 9.983], [8.324, 10.282, 10.385], [6.271, 1.888, 11.066], [2.431, 1.623, 7.184], [10.278, 2.245, 7.628], [2.478, 0.36, 12.334], [7.308, 3.026, 10.624], [3.51, 1.493, 8.376], [5.62, 2.829, 5.737], [5.017, 1.381, 7.842], [8.245, 5.117, 12.776], [4.378, 3.996, 13.986], [8.871, 6.285, 6.078], [3.141, 6.79, 10.639], [1.559, 10.062, 11.073], [7.275, 6.494, 6.419], [4.803, 3.36, 12.561], [9.602, 8.496, 14.109], [2.263, 4.556, 7.674], [8.531, 4.134, 8.004], [8.788, 8.132, 9.038], [10.399, 9.663, 6.941], [6.222, 5.468, 5.665], [3.064, 0.186, 9.185], [6.604, 8.511, 15.913], [7.186, 9.444, 7.0], [5.187, 4.374, 18.251], [3.434, 10.563, 24.026], [8.404, 9.528, 17.876], [8.685, 8.545, 19.947], [8.671, 2.916, 22.024], [6.931, 8.123, 23.98], [6.937, 10.565, 24.028], [5.182, 4.164, 23.608], [5.225, 3.07, 19.929], [6.933, 1.505, 22.503], [3.502, 4.194, 20.148], [6.871, 1.684, 20.325], [3.432, 2.87, 23.975], [8.492, 7.838, 16.573], [3.437, 6.75, 22.502], [8.684, 0.386, 22.214], [1.861, 7.064, 18.301], [3.431, 5.313, 24.034], [3.957, 7.924, 15.532], [1.677, 2.91, 22.023], [-0.063, 5.31, 24.038], [8.679, 8.164, 22.022], [5.186, 0.387, 22.211], [6.89, 4.218, 20.14], [9.026, 1.871, 13.094], [1.317, 4.594, 18.959], [1.82, 2.944, 19.905], [6.895, 6.993, 20.385], [8.948, 4.566, 18.763], [5.186, 9.415, 23.6], [5.18, 2.913, 22.02], [3.442, 5.688, 18.782], [6.932, 5.314, 24.038], [8.56, 2.932, 19.874], [5.151, 6.882, 18.498], [-0.073, 2.868, 23.978], [8.681, 4.164, 23.612], [5.192, 8.366, 19.887], [5.185, 5.634, 22.218], [2.219, 2.068, 18.085], [6.934, 6.753, 22.508], [3.403, 7.003, 20.39], [3.448, 1.643, 20.341], [1.688, 9.412, 23.601], [-0.062, 6.747, 22.506], [6.852, 0.419, 18.374], [-0.024, 7.004, 20.323], [1.693, 8.159, 22.016], [6.926, 2.871, 23.981], [3.441, 8.12, 23.974], [8.685, 5.638, 22.226], [1.692, 8.471, 19.816], [3.434, 1.501, 22.5], [-0.083, 5.95, 18.566], [8.567, 7.105, 18.536], [6.944, 9.566, 20.019], [-0.044, 2.128, 20.243], [-0.058, 8.118, 23.972], [3.754, 0.744, 16.359], [1.685, 5.632, 22.216], [8.685, 9.416, 23.606], [1.898, 9.74, 18.135], [8.538, 7.344, 14.508], [-0.065, 10.559, 24.031], [6.905, 5.702, 18.739], [3.501, 0.338, 18.57], [5.154, 1.78, 18.346], [1.682, 0.384, 22.212], [-0.067, 1.5, 22.505], [1.683, 4.163, 23.608], [-0.099, 9.538, 19.808], [5.186, 8.162, 22.016], [3.788, 1.088, 11.672], [4.848, 9.874, 15.006], [7.243, 6.049, 16.702], [9.947, 9.148, 15.575], [5.927, 6.64, 15.078], [-0.103, 0.5, 17.452], [4.32, 5.592, 13.97], [3.062, 3.228, 14.586], [3.951, 2.95, 16.67], [8.428, 1.734, 18.308], [6.731, 0.856, 16.241], [5.15, 9.678, 18.234], [9.729, 0.543, 11.752], [0.494, 3.325, 14.122], [1.325, 5.54, 14.454], [3.075, 5.116, 16.816], [2.015, 6.819, 15.745], [7.609, 2.222, 14.909], [3.453, 9.502, 20.146], [8.264, 4.424, 14.228], [-0.198, 6.644, 16.699], [9.605, 2.18, 15.723], [5.758, 1.081, 13.565]]}, "run_times": ["melt and quench of 2 cells with the learned potential PET-MAD, 64 runs (167 atoms): 2,176 to 5,663 s each on 4 vCPUs (AMD EPYC, Intel Xeon).", "r²SCAN relaxation, 126 runs (167 atoms): 623 to 8,731 s each on 16 vCPUs (AMD EPYC, Intel Xeon).", "HSE06 single point, 4 runs (167 atoms): 1,169 to 1,828 s each on 16 vCPUs (AMD EPYC, Intel Xeon).", "r²SCAN relaxation, with no result as it passed its time limit: 21,604 s on 16 vCPUs (Intel Xeon)."]}